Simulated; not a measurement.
{"formula": "Sc6PdCu5", "space_group": "Cmmm", "property": "orbital make-up of the electronic states", "method": {"name": "r²SCAN, with Löwdin's projections of the states", "program": "our DFT code", "known_error": "In our tests on 61 crystals, our DFT code and VASP agreed within 0.05 eV on a centre and 1 point on a share nine times in ten, but another choice of orbitals often changes a share by 10 to 60% of itself, and typically moves a centre by 0.1 eV, or by 0.3 for an early metal's d and 0.7 for a metal's p."}, "notes": ["Our DFT code projects the states on free atoms' orbitals, made orthogonal by Löwdin's method, and our own script averages over energy, so counts and shares are approximate.", "A shell's centre is the mean energy of the middle 80% of its filled states, over all its element's atoms, and its marks are the means around their 10% and 90% points. Its count includes its share of the bonds, so a formally empty shell has one too.", "Energies are from the Fermi level, and states are counted down to −12 eV, or −17 for Sc 3d. A shell may have gaps between its marks, so its centre is a mean and needn't be a level. Weight in a distant band can pull a mark far out, and the centre too.", "Densities of states are of both spins, and are converged to about 5%, except beside narrow peaks and in dips. Those at the Fermi level are averaged over about 0.1 eV, so beside a steep edge they take in its tail.", "The rest of the states lies in shells that aren't named, such as most elements' outer s, or in no orbital, as between the atoms. Most metals' empty p shells aren't projected on, so their neighbours' counts and shares take in part of that weight.", "The d shell of Sc is wide enough to take in part of the neighbours' states, so its weight in the filled states and at the Fermi level can be too high."], "structure": {"cell": {"a": 4.58, "b": 13.76, "c": 6.517}, "sites": [["Sc", "4k", 0, 0, 0.2523], ["Sc", "8n", 0, 0.332, 0.2517], ["Pd", "2b", 0.5, 0, 0], ["Cu", "2c", 0.5, 0, 0.5], ["Cu", "4i", 0, 0.1672, 0], ["Cu", "4j", 0, 0.1642, 0.5]], "relaxed_in": "r²SCAN", "starting_structure": "a calculated one from the Alexandria database"}, "values": {"filled_shells": {"Sc 3d": {"electrons_per_atom": 1.9, "centre_eV": -1.98, "lower_mark_eV": -4.2, "upper_mark_eV": -0.3}, "Pd 4d": {"electrons_per_atom": 9.3, "centre_eV": -3.79, "lower_mark_eV": -4.5, "upper_mark_eV": -2.7}, "Cu 3d": {"electrons_per_atom": 9.7, "centre_eV": -3.34, "lower_mark_eV": -3.9, "upper_mark_eV": -2.7}}, "states_at_the_fermi_level_per_eV_per_atom": 0.63, "mean_states_per_eV_per_atom_in_ranges_from_the_fermi_level": {"−1.5 to 0 eV": 0.56, "−0.3 to 0 eV": 0.66, "0 to 0.3 eV": 0.64, "0 to 1.5 eV": 0.91}, "shares_at_the_fermi_level_percent": {"Sc 3d": 61, "Cu 3d": 7, "Pd 4d": 2, "the rest": 30}, "states_at_the_fermi_level_per_eV_per_atom_of_its_element": {"Sc 3d": 0.76, "Pd 4d": 0.13, "Cu 3d": 0.11}}, "ground_state": {"method": "r²SCAN", "program": "our DFT code", "energy_above_hull_meV_per_atom": 0, "magnetic_order": "none"}, "notes_on_the_results": {"notes": ["Within 1.5 eV of the Fermi level the density of states, per eV and atom and averaged over about 0.1 eV, is highest (1.48) at +0.70 eV. It stays above half of that from +0.38 to +1.03 eV. Within 1.5 eV of the Fermi level it is lowest (0.26) at +1.15 eV."]}, "run_times": {"this_property": ["Our DFT code, r²SCAN single point with density of states (12 atoms, 384 k-points, 2,250-point k-mesh for the density of states): 45 s on 16 vCPUs (AMD EPYC)."]}}